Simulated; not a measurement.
{"formula": "Ce2NiIr", "space_group": "P2_1/m", "property": "Bader charges", "method": {"name": "r²SCAN, with Bader's analysis of the density", "program": "our DFT code", "known_error": "In our tests on over 100 crystals, our DFT code's and VASP's mean charges of an element differed by 0.01 e in the median, and by about 0.3 e at most, in perchlorates, where our DFT code's match a calculation with all the electrons."}, "notes": ["Sites are numbered by element in the order of the structure's list, and are given only where an element's atoms differ by 0.05 e or more.", "A Bader charge is not an oxidation state: in a salt it's usually smaller, and in an alloy it also counts how the atoms share the space.", "Our own script averages the atoms' charges, and gives any maximum of the density on a bond between two like atoms of a non-metal or metalloid to those atoms.", "Electrons between the atoms, as in an electride, count as an atom's unless the density has a maximum there.", "The values leave out spin–orbit coupling.", "The remaining notes are on the crystal's structure and ground state.", "r²SCAN leaves the 4f electron of trivalent Ce at the Fermi level, which can make an insulator a metal. A partly filled 4f shell has several states in r²SCAN, and a calculation can end in one that is up to 0.1 eV per atom above the lowest."], "caution": "The crystal's structure or ground state is in some doubt; see the notes after the results.", "structure": {"cell": {"a": 5.879, "b": 4.094, "c": 7.411, "beta": 108.26}, "sites": [["Ce", "2e", 0.2295, 0.25, 0.4319], ["Ce", "2e", 0.2298, 0.25, 0.9355], ["Ni", "2e", 0.6752, 0.25, 0.7962], ["Ir", "2e", 0.6819, 0.25, 0.2921]], "relaxed_in": "r²SCAN", "starting_structure": "a calculated one from the Alexandria database"}, "values": {"mean_charges_e": {"Ce": 1.27, "Ni": -0.9, "Ir": -1.64}, "charges_of_unlike_sites_e": {"Ce1": 1.3, "Ce2": 1.25}, "mean_basin_volumes_Å3": {"Ce": 20.2, "Ni": 18.6, "Ir": 25.7}}, "ground_state": {"method": "r²SCAN", "program": "our DFT code", "energy_above_hull_meV_per_atom": 46, "magnetic_order": "ferromagnetic", "kind_of_order_is_decided_in_this_method": false}, "notes_on_the_results": {"notes": ["The remaining notes are on the crystal's structure and ground state.", "The magnetic order is undecided, since the lowest states are too close to rank with confidence. DFT often gives a metal weak moments that the real one lacks, so this one's may not be real."]}, "run_times": {"this_property": ["Our DFT code, r²SCAN single point with Bader charges (8 atoms, 588 k-points, spin-polarised): 3.5 min on 16 vCPUs (Intel Xeon)."]}}